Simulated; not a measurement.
{"film": "amorphous In–Ga–Zn oxide (In:Ga:Zn = 5:1:3)", "defect": "an oxygen vacancy", "method": "Plane-wave PAW DFT in VASP 6.6.1, with the potentials In_d, Ga_d_GW, Zn, O and H, at 450 eV, in a periodic amorphous cell of about 72 metal atoms, made self-consistent at the one k-point (¼, ¼, ¼). Each run begins with a rough one in PBEsol, which in a charged cell gives a BRMIX warning, as it starts from neutral atoms. Every run is a single point at a structure that r²SCAN relaxed in our DFT code, in a cell that a learned potential had quenched. A defect's structure is a minimum from a search about one site. It needn't be the lowest there, nor its charge the stable one. The cell has one defect for about 100 O, and a uniform background cancels any charge. Its O are matched to the perfect film's by the least movement, which also names any vacant site, and a distance from the defect is from the nearest of that site and its H. r²SCAN and LAK are meta-GGAs, and HSE06 is a screened hybrid. A quadrupole coupling, as NMR sees it, is C_Q = eQV_zz/h, where V_zz is the largest principal value in size of the electric field gradient at the nucleus, with the atoms at rest and no spin. η is that tensor's asymmetry, from 0 to 1, and near 1 the sign of C_Q means little. Q is 2.85783 for ²H, −25.58 for ¹⁷O, 772 for ¹¹⁵In, 107 for ⁷¹Ga and 122 for ⁶⁷Zn, in mb (Pyykkö, Mol. Phys. 116, 1328, 2018), the last good to 8%. The cores are frozen, so their polarisation is left out. The atoms described are any H, any hydroxyl's O, the nearest metal to any H on metal and, where electrons are trapped, the nearby metal or pair of metals whose spheres gain most s electrons in r²SCAN. Beside an H, those must also match the metals that hold the electrons in our DFT code. If that leaves no O or no metal, the most changed one is added, which is that within 4 Å whose 1s level the defect moves most, up or down. In, Ga and Zn count as bonded to O within 2.65, 2.35 and 2.5 Å, and to H within 2.45, 2.2 and 2.25, and H to O within 1.3.", "film's_making": "The film is modelled by 6 cubic, periodic and stoichiometric cells of 168 atoms, with no surface and no hydrogen of their own. A learned potential cooled each from a melt, at 10 K/ps from 1,900 to 700 K, at no pressure. 2 more of this film's cells were dropped for beginning to crystallise. r²SCAN relaxed the cells to zero pressure, though a cube keeps a shear stress of about 1 GPa, and aged them: it put a vacancy (neutral, and +2) or a proton at each O, or a hydride beside each metal atom, relaxed, undid that and relaxed again, and kept any form that was over 0.04 eV lower with no O–O or metal–metal bond. A wider search can still find lower ones. A sputtered or ALD film isn't made so, and its structure may differ.", "known_errors": "Against PySCF's r²SCAN with all electrons in 11 small molecules, the gradients at In, Ga and Zn were on average 10 to 12% too small with the usual potentials, and 2 to 4% with semicore ones, which free the next s and p shells. With either they were about 4% too small at O, and 3% too large at H. In four cells of amorphous InGaZnO₄, semicore potentials raised In's by 10%, Ga's by 9% and Zn's by 4%. No value here is corrected for that. In five defects' cells with the usual potentials, a cutoff of 600 eV or four k-points moved an element's in r²SCAN by under 1% on average. No larger cell was tried, and no second code has repeated a film.", "lab_check": "Against seven measured couplings of Zn, Ga and O in crystalline oxides and hydroxides, r²SCAN's median miss was 20%, which misses our bar of 15%, LAK's 20% and HSE06's 18%. r²SCAN's were 20 to 26% too small at three Ga, 43% at the one Zn, and up to 17% too large at three O. With semicore potentials, which we tried afterwards, its median miss was 18%. We found none at In or H, or in a film.", "series": "Quadrupole couplings: oxygen vacancies in amorphous In–Ga–Zn oxide (In:Ga:Zn = 5:1:3)", "cell": {"name": "cell 5, site 89, from a later search", "atoms_with_no_defect": "In40 Ga8 Zn24 O96", "side_Å": 12.97, "film's_density_g/cm³": 6.31}, "charge": "+2", "metals_about_the_vacant_site_in_the_perfect_film": "In3Zn", "atoms_within_4_Å_of_the_defect_or_described_below,_by_their_numbers_in_this_cell,_xyz_in_Å": "the vacant site: 0.00 0.00 0.00; Zn 58: -1.44 1.24 -1.07; O 92: -0.02 2.39 -0.27; O 154: -2.05 0.93 0.86; In 23: 1.90 1.52 0.06; In 29: 1.30 -1.56 1.48; O 115: -0.26 -2.46 0.49; In 16: -2.00 -1.16 1.10; O 86: -0.20 -0.58 2.55; O 99: 2.79 -0.32 0.60; O 80: -0.82 0.50 -2.78; O 150: 2.19 0.63 -1.94; In 5: -0.70 2.27 1.83; O 163: 1.33 1.75 2.15; O 161: -2.40 -1.71 -0.94; O 160: 0.84 -2.29 -2.43; In 39: -0.89 -3.03 -1.58; In 17: 1.08 -0.40 -3.51; O 103: -3.34 0.96 -1.54; Zn 48: 3.55 -0.61 -1.25", "about_this_form": ["A wider search in r²SCAN has since found a lower form at this site and charge."], "nuclei": [{"nucleus": "¹⁷O of atom 115", "is": "the most changed O within 4 Å", "neighbours_(and_how_many_O_each_metal_has)": "In at 2.06 Å (4 O), In at 2.21 Å (6 O), In at 2.24 Å (5 O), In at 2.25 Å (6 O)", "from_the_defect_Å": 2.52, "in_the_perfect_film": "In at 2.07 Å (5 O), In at 2.10 Å (5 O), In at 2.18 Å (5 O), In at 2.46 Å (6 O)", "moved_from_there_Å": 0.27, "in_the_perfect_film_in_r²SCAN": {"C_Q_MHz": 1.98, "η": 0.4}, "C_Q_MHz": {"r²SCAN": -1.87, "LAK": -1.72, "HSE06": -1.96}, "η": {"r²SCAN": 0.65, "LAK": 0.69, "HSE06": 0.64}}, {"nucleus": "¹¹⁵In of atom 23", "is": "the most changed metal within 4 Å", "neighbours": "O at 2.08, 2.11, 2.14, 2.17 and 2.21 Å; nearest metal Zn at 3.00 Å", "from_the_defect_Å": 2.44, "in_the_perfect_film": "O at 2.16, 2.16, 2.18, 2.21, 2.23 and 2.23 Å; nearest metal Zn at 3.01 Å", "moved_from_there_Å": 0.3, "in_the_perfect_film_in_r²SCAN": {"C_Q_MHz": 114, "η": 0.49}, "C_Q_MHz": {"r²SCAN": 202, "LAK": 199, "HSE06": 212}, "η": {"r²SCAN": 0.48, "LAK": 0.47, "HSE06": 0.46}}], "other_atoms_within_4_Å": {"columns": "the atom (and its neighbours), its distance from the defect in Å, C_Q in MHz in the perfect film in r²SCAN, the same here in r²SCAN, LAK and HSE06, and η here in r²SCAN", "rows": ["Zn 58 (4 O) 2.18 17.4 44.4 45.3 44.4 0.07", "O 92 (In2Zn2) 2.40 1.02 -1.81 -1.71 -1.88 0.32", "O 154 (In3Zn, was In4) 2.41 2.79 -1.78 -1.62 -1.95 0.68", "In 29 (4 O, was 5 O) 2.51 246 -294 -290 -311 0.25", "In 16 (6 O) 2.56 143 180 179 188 0.86", "O 86 (In4) 2.62 3.43 3.18 3.03 3.31 0.79", "O 99 (In2Zn2) 2.87 -1.70 2.15 -2.04 2.31 0.96", "O 80 (In3Zn) 2.94 -1.93 1.78 -1.62 1.92 0.97", "O 150 (In2Zn2) 2.99 -1.22 -1.61 -1.44 -1.81 0.87", "In 5 (5 O) 3.00 256 257 253 271 0.23", "O 163 (In4) 3.07 2.44 2.90 2.75 3.03 0.63", "O 161 (In4) 3.09 1.96 1.23 1.20 1.30 0.04", "O 160 (In2Ga) 3.44 5.37 5.50 5.04 5.80 0.24", "In 39 (5 O) 3.53 132 156 153 167 0.04", "In 17 (6 O) 3.69 -134 -136 -136 -142 0.49", "O 103 (In2Zn2) 3.80 2.82 -2.46 2.36 -2.70 0.94", "Zn 48 (4 O) 3.82 -18.6 -20.0 -20.3 -20.9 0.47"]}, "run_times": ["r²SCAN ground state, with core levels and field gradients, in VASP, 2 runs (167 to 168 atoms): 641 to 848 s each on 16 vCPUs (AMD EPYC, Intel Xeon).", "LAK ground state, with core levels and field gradients, in VASP (167 atoms): 861 s on 16 vCPUs (AMD EPYC).", "HSE06 ground state, with core levels and field gradients, in VASP (167 atoms): 2,919 s on 16 vCPUs (AMD EPYC)."]}